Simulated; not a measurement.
{"step": "CH2* → CH* + H*", "face": "Mo₃Si(110)", "about": "Part of a network of reactions for the thermal atomic layer deposition of Mo3Si on itself. The slab was cut from the crystal at rev-vdW-DF2's lattice (a = 4.891 Å), and is 6.7 Å thick, with its lowest 44% of atoms held and Si outermost. In rev-vdW-DF2 it had the lowest surface energy of 15 endings of 5 low-index faces that aren't polar, each in its smallest cell, at chemical potentials midway between those of the film's equilibria with its two neighbouring solids. In rev-vdW-DF2's tests of this slab with Cl, CO and an adatom, a finer k-mesh than the energies' moved an energy of adsorption by up to 0.008 eV (0.5%), a wider cell (where the site was the same) by 0.005 eV (0.3%), and more held layers by 0.05 eV (3.1%), where the percentages are of those energies' mean size.", "method": "Plane-wave PAW DFT in our DFT code. rev-vdW-DF2 made the structures and vibrations, from starts that learned potentials proposed, and r²SCAN+rVV10, optB88-vdW and RPBE are single points on those structures. optB88-vdW is close kin to rev-vdW-DF2, so their agreement shows little, and RPBE has no dispersion, so it binds large fragments too weakly. A star marks what is adsorbed. Each fragment is alone in its cell on a clean face, where a film that grows is crowded and rough. Energies are electronic, with no zero-point energy unless they say so. The slab is Mo48Si24, with its lowest 32 atoms held, in a cell of 1.35 nm² by 22.5 Å, with a dipole correction. Its k-mesh is 2×2 shifted for structures and 3×3 shifted for energies, which are extrapolated from a Gaussian smearing of 0.2 eV. Each energy had a search for lower electronic states. rev-vdW-DF2's also tested for a magnet, and the other methods have spin only where it found one. Wavenumbers are with the slab held still, so by the reduced mass the stretch of a bond to one of its atoms is too low, by up to about half where that atom is much the lighter. Reactants and products are each at their lowest found, and apart, from runs that aren't among those timed here. Atoms count as bonded within 1.22 times the sum of their covalent radii plus 0.1 Å, and hollows of different stacking aren't told apart.", "search": "The learned potential PET-MAD began 18 scans and 40 guesses with the bonds half made, and refined the lowest, which it also tried at 24 other places. Another learned potential climbed from 32 copies of the lowest tops. DFT tried 3 of the lowest paths, and a lower one may exist. Moves between sites and conformers are taken to be faster than the step. One calculator jumped between all these structures, which is the likely cause of any warning on its trajectory's energy.", "known_errors": ["Against 15 barriers of small molecules on Ru, Rh, Ir and NiAl, derived from measurements (three are those of functionals that match molecular beams, one of them RPBE), the mean absolute error was 0.41 eV (46% of the mean size) in rev-vdW-DF2, 0.50 (55%) in r²SCAN+rVV10, 0.35 (39%) in optB88-vdW and 0.16 (18%) in RPBE. On average rev-vdW-DF2 put the 7 from the gas 0.56 eV (77%) too low, the 5 splittings on the surface 0.29 eV (31%) too low and the 3 recombinations 0.28 eV (22%) too high. In rev-vdW-DF2, 29 differences between them of over 0.2 eV (0.87 on average) were 58% off, and 86% had the right sign. So rev-vdW-DF2 missed our pass mark (0.2 eV and 25%, with differences under 50% off and 85% right in sign). RPBE met it. Trends between faces are barely tested. No measured case had a halogen, a precursor or a large ligand, or was on Mo or a silicide.", "A random 162 steps were searched again on PET-MAD alone, about three times as hard and from another seed. In rev-vdW-DF2 its top was over 0.1 eV lower (about 14% of a typical barrier) in 24, and that much higher in 11. Only 10 of the lower ones were converged saddles that lead to the products, and those were at most 0.5 eV lower.", "As a test of the program alone, VASP made r²SCAN+rVV10 single points on the same structures for 1099 steps of smaller fragments without spin. Its barriers differed from our DFT code's by a mean 0.004 eV (0.6% of their mean size), and by at most 0.03."], "outcome": "The top is a saddle that was converged on DFT's forces, with a negative curvature along its mode. DFT relaxations from its two sides gave the structures before and after it. Those could stop at 0.05 eV/Å, so either may be a shelf and no true minimum.", "top_above_the_reactants_eV": {"rev-vdW-DF2": 0.49, "r²SCAN+rVV10": 0.58, "optB88-vdW": 0.54, "RPBE": 0.58, "range": "0.09 eV, 16% of their mean size (0.09 eV without RPBE)"}, "reaction_energy_eV": {"rev-vdW-DF2": 0.31, "r²SCAN+rVV10": 0.35, "optB88-vdW": 0.41, "RPBE": 0.45, "range": "0.14 eV, 37% of their mean size (0.10 eV without RPBE)", "signs": "agree"}, "rates": {"about": "By transition-state theory, at kT/h over the highest in free energy of the top and the two sides, with no tunnelling, diffusion or count of equivalent paths. Where two fragments meet, a constant is per site, and is to be multiplied by both coverages. The adsorbate's atoms vibrate harmonically on a rigid slab, with imaginary modes and those under 50 cm⁻¹ raised to that, which understates the entropy of what is loosely bound.", "°C": [200, 300, 400], "forward": {"rev-vdW-DF2_zero_point_change_to_the_top_eV": -0.14, "rev-vdW-DF2_prefactor_over_the_top_at_300_°C_per_s": "7.2e+12", "log10_rate_constant_per_s": {"rev-vdW-DF2": [9.0, 9.7, 10.3], "r²SCAN+rVV10": [8.0, 8.9, 9.5], "optB88-vdW": [8.5, 9.3, 9.9], "RPBE": [8.1, 8.9, 9.6], "range": [1.0, 0.8, 0.8], "range_without_RPBE": [1.0, 0.8, 0.8]}}, "backward": {"rev-vdW-DF2_zero_point_change_to_the_top_eV": -0.02, "rev-vdW-DF2_prefactor_over_the_top_at_300_°C_per_s": "9.7e+12", "log10_rate_constant_per_s": {"rev-vdW-DF2": [11.3, 11.6, 11.9], "r²SCAN+rVV10": [10.7, 11.1, 11.5], "optB88-vdW": [11.9, 12.1, 12.3], "RPBE": [11.8, 12.1, 12.3], "range": [1.2, 1.0, 0.8], "range_without_RPBE": [1.2, 1.0, 0.8]}}}, "in_rev-vdW-DF2": {"apart": {"CH2*": "C to 1 Mo and 1 Si", "CH*": "C to 2 Mo and 1 Si", "H*": "H to 3 Mo"}, "along_the_path": {"before": {"eV_against_the_top_on_the_structures_mesh": -0.48, "parting_C1–H2_Å": 1.15, "bonded": "C to 2 Mo and 1 Si; H to 1 Mo"}, "top": {"eV_against_the_top_on_the_structures_mesh": 0.0, "parting_C1–H2_Å": 1.82, "bonded": "C to 2 Mo and 1 Si; H to 1 Mo"}, "after": {"eV_against_the_top_on_the_structures_mesh": -0.2, "parting_C1–H2_Å": 2.78, "bonded": "C to 2 Mo and 1 Si; H to 1 Mo and 1 Si"}}, "at_the_top": {"bonds_to_the_slab_Å": {"C1–Si(s)": [1.85], "C1–Mo(s)": [2.13, 2.31], "H2–Mo(s)": [1.73]}, "own_bonds_Å": {"C1–H3": 1.09}, "bader_charge_e": -1.31, "bader_charges_e": {"C1": -1.19, "H2": -0.2, "H3": 0.08}, "work_function_eV": {"clean": 4.7, "with_it": 4.64}, "d_band_centre_of_the_bonded_atoms_when_clean_eV": -0.28, "largest_move_of_a_slab_atom_Å": 0.18, "wavenumbers_cm-1": "540i 264 418 529 616 733 890 1773 3072", "structure_Å": "C1 0.00 0.00 1.02; H2 -1.22 1.32 1.28; H3 -0.05 -0.11 2.10; Mo(s) -0.27 -1.47 -0.49; Mo(s) -1.08 1.41 -0.45; Si(s) 1.42 0.65 0.03"}}, "run_times": ["a search for a fragment's poses with the learned potential PET-MAD (75 atoms): 96 s on 16 vCPUs (Intel Xeon).", "a search for a step's saddles with the learned potential PET-MAD (75 atoms): 640 s on 16 vCPUs (AMD EPYC).", "rev-vdW-DF2 search for a saddle and its ends in our DFT code, with the learned potential PET-MAD choosing the steps (75 atoms): 743 s on 16 vCPUs (AMD EPYC).", "rev-vdW-DF2 relaxation of a slab in our DFT code (72 atoms): 31 s on 16 vCPUs (AMD EPYC).", "rev-vdW-DF2 single point on a slab in our DFT code, with a search for lower electronic states, 3 runs (72 to 75 atoms): 19 to 370 s each on 16 vCPUs (AMD EPYC).", "r²SCAN+rVV10 single point on a slab in our DFT code, with a search for lower electronic states, 2 runs (72 to 75 atoms): 95 to 182 s each on 16 vCPUs (AMD EPYC).", "optB88-vdW single point on a slab in our DFT code, with a search for lower electronic states, 2 runs (72 to 75 atoms): 30 to 74 s each on 16 vCPUs (AMD EPYC).", "RPBE single point on a slab in our DFT code, with a search for lower electronic states, 2 runs (72 to 75 atoms): 39 to 53 s each on 16 vCPUs (AMD EPYC).", "searches for saddles and their ends with a learned potential, and not DFT (75 atoms): 15 s on one shared H100.", "rev-vdW-DF2 force constants of an adsorbate by finite differences in our DFT code (75 atoms): 407 s on 16 vCPUs (AMD EPYC)."]}